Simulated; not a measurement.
{"formula": "SrLa2Ag2", "space_group": "P4/mbm", "property": "electric field gradients and quadrupole couplings", "method": {"name": "r²SCAN", "program": "dft", "known_error": "In our tests on 74 crystals, 83 quadrupole couplings of various elements lay typically 10% from the measured ones, and within 25% four times in five, though small ones can be far off."}, "notes": ["The gradients are for atoms at rest. Vzz is the tensor's principal value of largest size. A coupling is the size of eQVzz/h, for the isotope's tabulated quadrupole moment Q (Stone, IAEA, INDC(NDS)-0833, 2021)."], "caution": "Some of these results are doubtful; see the notes after them.", "values": {"sites": {"Sr": {"Vzz_1e21_V_per_m2": 4.19, "asymmetry": 0.0, "isotope": "87Sr", "quadrupole_coupling_size_MHz": 30.9, "highest_NQR_line_MHz": 5.15}, "La": {"Vzz_1e21_V_per_m2": -5.23, "asymmetry": 0.99, "isotope": "139La", "quadrupole_coupling_size_MHz": 26.1, "highest_NQR_line_MHz": 5.0}, "Ag": {"Vzz_1e21_V_per_m2": 5.83, "asymmetry": 0.85}}}, "structure": {"cell": {"a": 8.807, "c": 4.081}, "sites": [["Sr", "2a", 0, 0, 0], ["La", "4h", 0.1583, 0.6583, 0.5], ["Ag", "4g", 0.3748, 0.8748, 0]], "relaxed_in": "r²SCAN", "starting_structure": "a calculated one from the Alexandria database"}, "ground_state": {"method": "r²SCAN", "program": "dft", "energy_above_hull_meV_per_atom": 69, "magnetic_order": "none"}, "notes_on_the_results": {"notes": ["At Sr and Ag, a coarser mesh of k-points may change the gradient by up to a quarter, or by 0.04 × 10²¹ V/m² where it is small.", "Where the asymmetry is near 1, Vzz's sign and axis say little."]}, "run_times": {"this_property": ["r²SCAN single point with electric field gradients (10 atoms, 1,274 k-points): 29 s on 16 vCPUs (Intel Xeon).", "r²SCAN single point with electric field gradients (10 atoms, 550 k-points): 62 s on 4 vCPUs (Intel Xeon).", "Together these used 12 vCPU-minutes."]}}